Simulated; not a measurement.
{"formula": "C12H15NO4", "space_group": "P-1", "property": "relaxed structure and formation energy", "method": {"name": "r²SCAN+rVV10", "program": "dft", "known_error": "On molecular and organic crystals with hydrogen in our tests, none with a Hubbard U, it put 14 formation energies 0.1 eV per atom below their measured enthalpies, and made volumes 5% too small, on average. Its competing phases and elements may have used any of our builds. Put on one zero, their energies agreed within 0.13 meV per atom in nine of ten, but about one magnetic run in fifty ended in another state."}, "notes": ["The hull is built from a list of measured and predicted phases of these elements, in the same method. Most of those were relaxed by a learned potential and then loosely by DFT, which in a few left the potential's cell as it was.", "The formation energy leaves out zero-point energy, which matters with so much hydrogen.", "The cohesive energy is relative to free atoms, and not to free molecules.", "An organic compound can lie far above the hull and still keep, since its bonds change only over high barriers.", "The groups are judged by their atoms' distances, and leave out bonds to metals.", "A label such as C1 counts that element's sites, in the structure's order.", "The formation energy is relative to graphite, H₂ molecules, O₂ molecules and N₂ molecules.", "Our list of phases has no other structure of this formula, so none was compared."], "caution": "Some of these results are doubtful; see the notes after them.", "values": {"formation_energy_eV_per_atom": -0.231, "energy_above_hull_meV_per_atom": 257, "cohesive_energy_eV_per_atom": 4.72, "band_gap_eV": 1.6, "gap_is_direct": false, "least_direct_gap_eV": 1.65, "density_g_per_cm3": 1.46, "volume_Å3_per_atom": 8.45, "magnetic_order": "none", "covalent_groups_of_non_metals_per_formula_unit": {"C12H15NO4": 1}, "dimensions_of_bonding": 0, "is_polar": false, "nearest_neighbours_Å": {"H–O": 1.0, "C–H": 1.08, "O–N": 1.23, "C–O": 1.33, "C–C": 1.38}, "neighbours": {"C1, C10 and C11": "3 H at 1.09 Å and 1 C at 1.49 to 1.52 Å", "C2": "1 O at 1.46 Å and 3 C at 1.52 Å", "C3": "2 C at 1.42 and 1.43 Å and 1 N at 1.42 Å", "C4 and C9": "3 C at 1.38 to 1.50 Å", "C5 and C7": "1 O at 1.33 to 1.36 Å and 2 C at 1.39 to 1.42 Å", "C6 and C12": "2 H at 1.09 Å (105 to 108° apart) and 2 C at 1.50 to 1.52 Å (C–C–C 112°)", "C8": "1 H at 1.08 Å and 2 C at 1.38 and 1.39 Å (C–C–C 122°)", "H1, H2, H3, H4, H5, H7, H8, H9, H10, H11, H12, H13, H14 and H15": "1 C at 1.08 to 1.09 Å", "H6": "1 O at 1.00 Å, facing 1 O at 1.56 Å (O–H···O 149°)", "O1 and O2": "1 N at 1.23 to 1.26 Å", "O3": "1 H at 1.00 Å and 1 C at 1.33 Å", "O4": "2 C at 1.36 and 1.46 Å (118° apart)", "N": "2 O at 1.23 and 1.26 Å (120° apart) and 1 C at 1.42 Å"}, "lowest_mixture_of_other_formulas": [{"formula": "C", "share_of_atoms": 0.344}, {"formula": "H2O", "space_group": "R-3", "share_of_atoms": 0.281, "formation_energy_eV_per_atom": -1.067, "structure_is_from": "the Materials Project"}, {"formula": "NH3·H2O", "space_group": "Pbca", "share_of_atoms": 0.219, "formation_energy_eV_per_atom": -0.675}, {"formula": "CH4", "space_group": "I-43m", "share_of_atoms": 0.156, "formation_energy_eV_per_atom": -0.258, "structure_is_from": "the Materials Project"}], "energy_above_that_mixture_meV_per_atom": 257}, "structure": {"cell": {"a": 6.493, "b": 9.259, "c": 9.523, "alpha": 107.45, "beta": 91.68, "gamma": 96.9}, "sites": [["C", "2i", 0.0162, 0.0238, 0.2883], ["C", "2i", 0.2197, 0.0094, 0.7167], ["C", "2i", 0.2468, 0.451, 0.0343], ["C", "2i", 0.2538, 0.3012, 0.9366], ["C", "2i", 0.2572, 0.5795, 0.9816], ["C", "2i", 0.2567, 0.1619, 0.9865], ["C", "2i", 0.2635, 0.2858, 0.7873], ["C", "2i", 0.2668, 0.5563, 0.8308], ["C", "2i", 0.2675, 0.4126, 0.7328], ["C", "2i", 0.269, 0.389, 0.5713], ["C", "2i", 0.3083, 0.8893, 0.5971], ["C", "2i", 0.3228, 0.0283, 0.8675], ["H", "2i", 0.0613, 0.13, 0.2629], ["H", "2i", 0.081, 0.9324, 0.2084], ["H", "2i", 0.0835, 0.037, 0.3985], ["H", "2i", 0.1025, 0.1307, 0.0206], ["H", "2i", 0.1257, 0.3185, 0.5151], ["H", "2i", 0.2538, 0.7139, 0.1704], ["H", "2i", 0.2433, 0.8822, 0.4879], ["H", "2i", 0.2692, 0.6547, 0.7915], ["H", "2i", 0.2692, 0.7771, 0.6122], ["H", "2i", 0.2809, 0.4968, 0.5463], ["H", "2i", 0.2839, 0.9233, 0.897], ["H", "2i", 0.3608, 0.1889, 0.0857], ["H", "2i", 0.3967, 0.3275, 0.5246], ["H", "2i", 0.4772, 0.9153, 0.6001], ["H", "2i", 0.4912, 0.0457, 0.8606], ["O", "2i", 0.1822, 0.3678, 0.2357], ["O", "2i", 0.243, 0.6109, 0.2734], ["O", "2i", 0.2529, 0.7221, 0.068], ["O", "2i", 0.2741, 0.1512, 0.6811], ["N", "2i", 0.2236, 0.4757, 0.1872]], "relaxed_in": "r²SCAN+rVV10", "before_relaxation": {"source": "a measured one from the Crystallography Open Database", "space_group": "P-1", "cell": {"a": 6.756, "b": 9.35, "c": 9.697, "alpha": 108.1, "beta": 91.72, "gamma": 96.31}, "sites": [["C", "2i", 0.0011, 0.0202, 0.2845], ["C", "2i", 0.2249, 0.0112, 0.7192], ["C", "2i", 0.2467, 0.4501, 0.0348], ["C", "2i", 0.2552, 0.3006, 0.9382], ["C", "2i", 0.2549, 0.5761, 0.9855], ["C", "2i", 0.2595, 0.162, 0.9865], ["C", "2i", 0.2647, 0.2863, 0.7918], ["C", "2i", 0.2647, 0.5534, 0.838], ["C", "2i", 0.2674, 0.411, 0.7392], ["C", "2i", 0.2725, 0.3881, 0.5797], ["C", "2i", 0.3097, 0.8912, 0.5995], ["C", "2i", 0.3252, 0.03, 0.8671], ["H", "2i", 0.0383, 0.1153, 0.2636], ["H", "2i", 0.052, 0.9369, 0.2111], ["H", "2i", 0.0588, 0.0286, 0.381], ["H", "2i", 0.1247, 0.1314, 0.0131], ["H", "2i", 0.1526, 0.3219, 0.5285], ["H", "2i", 0.2477, 0.7238, 0.158], ["H", "2i", 0.2522, 0.8889, 0.5047], ["H", "2i", 0.2697, 0.6384, 0.8037], ["H", "2i", 0.2764, 0.7917, 0.6126], ["H", "2i", 0.2767, 0.4864, 0.5627], ["H", "2i", 0.2929, 0.9353, 0.8917], ["H", "2i", 0.3525, 0.1872, 0.0739], ["H", "2i", 0.3914, 0.3412, 0.5435], ["H", "2i", 0.455, 0.9154, 0.6038], ["H", "2i", 0.4718, 0.0472, 0.8625], ["O", "2i", 0.1754, 0.3667, 0.2315], ["O", "2i", 0.2486, 0.6056, 0.2744], ["O", "2i", 0.2499, 0.7207, 0.0706], ["O", "2i", 0.2768, 0.151, 0.6852], ["N", "2i", 0.2237, 0.4736, 0.1881]]}}, "measured": ["Measured at 173 K: a = 6.756 Å, b = 9.350 Å, c = 9.697 Å, α = 108.10°, β = 91.72° and γ = 96.31° (Journal of Organic Chemistry, 2007; COD 4024120). The relaxed volume is 6.3% smaller. In the measured cell, the relaxed fractional coordinates put every atom but H within 0.11 Å of its measured place, and every H within 0.23 Å. A measured place of H is often rough, above all where it was found with X-rays, which hardly see H and put it too near the atom that it is bonded to."], "notes_on_the_results": {"notes": ["DFT reaches this structure both by itself and after a learned potential has taken the relaxation's first steps. No distortion of lower symmetry was looked for, except any that an order of spins or orbitals brings, so the crystal may be unstable against one.", "Its volume ends 6% smaller than in the measured structure from which it began. The calculation leaves out thermal and zero-point expansion.", "The strongest bonds, judged by their lengths, form separate C₁₂H₁₅O₄N groups, and the shortest contact between those is H–H at 2.21 Å. Between atoms other than H it is C–N at 3.16 Å.", "No moments survive from a start with parallel spins.", "The band gap is indirect, from Γ to the zone-boundary point k = (0.5, −0.5, 0). The least direct gap lies at Γ. Here k is in the reciprocal axes of the conventional cell.", "In our tests on crystals of molecules, so narrow a gap in r²SCAN+rVV10 was typically 25 to 40% narrower than HSE06's, which may itself be too narrow."]}, "run_times": {"relaxation_and_ground_state": ["The learned potential PET-MAD, first guess at the structure, which DFT may not use (64 atoms): 28 s on 4 vCPUs (Intel Xeon).", "r²SCAN+rVV10 single point, 2 runs (64 atoms, spin-polarised): 23 s (18 k-points) and 23 s (24 k-points) on 16 vCPUs (Intel Xeon).", "r²SCAN+rVV10 relaxation, 5 runs (64 atoms): from 18 s (12 k-points, 8 steps) to 33 s (18 k-points, 13 steps) on 16 vCPUs, summing to 2.0 min.", "r²SCAN+rVV10 single point with band energies, 2 runs (64 atoms, 24 k-points): 23 s (bands at 29 k-points) and 34 s (bands at 84 k-points) on 16 vCPUs.", "Together these used 62 vCPU-minutes."]}}